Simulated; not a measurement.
{"formula": "Sr2CdUS5", "space_group": "Cmc2_1", "property": "orbital make-up of the electronic states", "method": {"name": "r²SCAN+rVV10, with Löwdin's projections of the states", "program": "our DFT code", "known_error": "In our tests on 61 crystals, our DFT code and VASP agreed within 0.05 eV on a centre and 1 point on a share nine times in ten, but another choice of orbitals often changes a share by 10 to 60% of itself, and typically moves a centre by 0.1 eV, or by 0.3 for an early metal's d and 0.7 for a metal's p."}, "notes": ["Our DFT code projects the states on free atoms' orbitals, made orthogonal by Löwdin's method, and our own script averages over energy, so counts and shares are approximate.", "A shell's centre is the mean energy of the middle 80% of its filled states, over all its element's atoms, and its marks are the means around their 10% and 90% points. Its count includes its share of the bonds, so a formally empty shell has one too.", "In our tests against measurement (in arXiv:1505.05245 and arXiv:2007.11150), r²SCAN put the d states of Zn and Cd 1.6 to 3.2 eV too high.", "In reality the 5f states of U are much changed by spin–orbit coupling and by correlation, which are left out, so their figures are only a rough guide.", "The shares of the highest filled and the lowest empty state are means over any states that are degenerate with them. Those within 0.3 eV can differ, since a flatter band nearby can outweigh that state.", "The rest of the states lies in shells that aren't named, such as most elements' outer s, or in no orbital, as between the atoms. Most metals' empty p shells aren't projected on, so their neighbours' counts and shares take in part of that weight.", "The empty d shell of Sr is projected on for the shares, and not for the counts.", "The d shells of Sr and U are wide enough to take in part of the neighbours' states, so their weight in the filled states can be too high.", "The remaining notes are on the crystal's structure and ground state.", "A partly filled 5f shell has several states in r²SCAN, and a calculation can end in one that is up to 0.1 eV per atom above the lowest, with another gap and another ranking of the magnetic orders.", "The ground state's moments on uranium are the spins alone, without the orbital moments that spin–orbit coupling brings. The real moments on uranium, and their order, may be quite different, or they may vanish.", "r²SCAN puts the filled 5f levels of uranium too high and the empty ones too low, so the real gap may be much wider than r²SCAN's.", "r²SCAN+rVV10 can choose the wrong magnetic order, or give one to a crystal that really has none."], "caution": "The crystal's structure or ground state is in some doubt; see the notes after the results.", "values": {"filled_shells": {"Cd 4d": {"electrons_per_atom": 10.0, "centre_eV": -8.91, "lower_mark_eV": -9.2, "upper_mark_eV": -8.5}, "U 6d": {"electrons_per_atom": 2.4, "centre_eV": null, "lower_mark_eV": null, "upper_mark_eV": -2.5}, "U 5f": {"electrons_per_atom": 2.9, "centre_eV": -1.17, "lower_mark_eV": -3.0, "upper_mark_eV": -0.3}, "S 3p": {"electrons_per_atom": 5.0, "centre_eV": -3.06, "lower_mark_eV": -4.6, "upper_mark_eV": -1.9}}, "shares_within_0.3_eV_of_the_valence_band_top_percent": {"U 5f": 80, "S 3p": 13, "U 6d": 3, "Sr 4d": 1, "the rest": 2}, "shares_within_0.3_eV_of_the_conduction_band_bottom_percent": {"U 5f": 82, "S 3p": 10, "Sr 4d": 3, "U 6d": 1, "the rest": 4}, "shares_of_the_highest_filled_state_percent": {"U 5f": 80, "S 3p": 18, "Sr 4d": 1, "the rest": 1}, "shares_of_the_lowest_empty_state_percent": {"U 5f": 83, "S 3p": 10, "Sr 4d": 3, "U 6d": 1, "the rest": 4}, "other_spins_edge_below_the_valence_band_top_eV": 1.45, "other_spins_edge_above_the_conduction_band_bottom_eV": 0.59, "top_and_bottom_have_opposite_spins": false}, "structure": {"cell": {"a": 4.101, "b": 17.154, "c": 12.559}, "sites": [["Sr", "4a", 0, 0.1057, 0], ["Sr", "4a", 0, 0.1275, 0.3782], ["Cd", "4a", 0, 0.4653, 0.2303], ["U", "4a", 0, 0.2111, 0.6705], ["S", "4a", 0, 0.0582, 0.6217], ["S", "4a", 0, 0.2827, 0.0265], ["S", "4a", 0, 0.305, 0.3143], ["S", "4a", 0, 0.3653, 0.6836], ["S", "4a", 0, 0.4955, 0.9165]], "relaxed_in": "r²SCAN+rVV10", "starting_structure": "a calculated one from the Alexandria database"}, "ground_state": {"method": "r²SCAN+rVV10", "program": "our DFT code", "energy_above_hull_meV_per_atom": 31, "magnetic_order": "ferromagnetic"}, "notes_on_the_results": {"notes": ["Part of U 6d lies far down, among the s bands, which pull its lower mark down to −13.1 eV, and can pull its centre too, which comes out at −5.31 eV, so neither is given as a value.", "Energies are from the valence-band top, and states are counted down to −12 eV, or −17 for Cd 4d, U 6d and S 3p. A shell may have gaps between its marks, so its centre is a mean and needn't be a level. Weight in a distant band can pull a mark far out, and the centre too.", "The remaining notes are on the crystal's structure and ground state.", "The gap depends on the magnetic order: on the k-points of the final runs in r²SCAN+rVV10, an order with opposed spins at +10.8 meV per U has a gap about 0.5 eV wider than the given order's."]}, "run_times": {"this_property": ["Our DFT code, r²SCAN+rVV10 single point with density of states, 2 runs (18 atoms, 192 k-points, 980-point k-mesh for the density of states, spin-polarised): 14 min each on 16 vCPUs (Intel Xeon).", "Of these, the runs added for the analysis of the shells (methods run: r²SCAN+rVV10) used 3.7 vCPU-hours.", "Of these, the runs added for the analysis of the band edges (methods run: r²SCAN+rVV10) used 3.6 vCPU-hours.", "A calculation may also rest on runs that weren't added for it."]}}